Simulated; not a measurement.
{"formula": "CrZn15", "space_group": "P-6m2", "property": "magnetic ground state among collinear orders", "method": {"name": "r²SCAN", "program": "dft", "known_error": "On metals of V to Ni other than oxides and halides in our tests, it told rightly whether a magnet has a net moment or is an antiferromagnet in 82 of 96, made strong magnets' net moments 14% too large on average, and gave moments to 13 of 22 that have no magnetic order. Its competing phases and elements may have used any of our builds. Put on one zero, their energies agreed within 0.13 meV per atom in nine of ten, but about one magnetic run in fifty ended in another state."}, "notes": ["The moments are spins alone, and a site's is that within a sphere whose radius is about 0.4 of its atom's shortest bond.", "r²SCAN puts the magnetic metals Cr, Fe and Co too low in energy beside many of their compounds, so one that has been made can seem unstable, most of all where that element is among its competing phases.", "Plain r²SCAN's moments in the antiferromagnetic metals that we tested were about right where the measured ones are large, but 1 to 2 μB too high where those are about 2 μB or less. Plain r²SCAN also gives moments, small or large, to many metals that have no magnetic order."], "caution": "Some of these results are doubtful; see the notes after them.", "values": {"magnetic_order": "antiferromagnetic", "kind_of_order_is_decided_in_this_method": true, "net_moment_μB_per_formula_unit": 0.0, "site_moments_μB": {"Cr": [3.39, -3.39]}, "list_of_orders": [{"order": "the ground state's order (spins opposed in 2/3 of the Cr–Cr pairs at 5.49 Å and none at 8.67 Å)", "energy_meV_per_magnetic_atom": -43}, {"order": "spins opposed in 2/3 of the Cr–Cr pairs at 5.49 Å and all at 8.67 Å", "energy_meV_per_magnetic_atom": -15.0}, {"order": "parallel spins", "energy_meV_per_magnetic_atom": 0}, {"order": "spins opposed in none of the Cr–Cr pairs at 5.49 Å and all at 8.67 Å", "energy_meV_per_magnetic_atom": 91}]}, "structure": {"cell": {"a": 5.483, "c": 8.68}, "sites": [["Cr", "1a", 0, 0, 0], ["Zn", "1b", 0, 0, 0.5], ["Zn", "2h", "1/3", "2/3", 0.2499], ["Zn", "3j", 0.5015, 0.4985, 0], ["Zn", "3k", 0.4997, 0.5003, 0.5], ["Zn", "6n", 0.834, 0.166, 0.2516]], "relaxed_in": "r²SCAN", "starting_structure": "a calculated one from the Alexandria database"}, "ground_state": {"method": "r²SCAN", "program": "dft", "energy_above_hull_meV_per_atom": 22}, "notes_on_the_results": {"notes": ["By their coarse meshes of k-points, the list's energies can be several meV off.", "Spins are opposed in 2/3 of the Cr–Cr pairs at 5.48 Å. The spins form alternating (100) layers, 4.7 Å apart.", "This is the lowest state found from four collinear starts. The list's distances and energies, per Cr, are from rougher runs with fewer k-points, on the structure relaxed from parallel spins. With the two compared states relaxed and with the full k-points, this state lies 48 meV per Cr below parallel spins.", "By our own fit to the orders' energies, the Cr–Cr pairs at 5.49 Å favour opposed spins, yet this order has 1/3 of them parallel. So a non-collinear order, which this search leaves out, is likely to be lower."]}}